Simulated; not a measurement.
{"formula": "ZrCoGe3", "space_group": "Pbcm", "property": "orbital make-up of the electronic states", "method": {"name": "r²SCAN, with Löwdin's projections of the states", "program": "our DFT code", "known_error": "In our tests on 61 crystals, our DFT code and VASP agreed within 0.05 eV on a centre and 1 point on a share nine times in ten, but another choice of orbitals often changes a share by 10 to 60% of itself, and typically moves a centre by 0.1 eV, or by 0.3 for an early metal's d and 0.7 for a metal's p."}, "notes": ["Our DFT code projects the states on free atoms' orbitals, made orthogonal by Löwdin's method, and our own script averages over energy, so counts and shares are approximate.", "A shell's centre is the mean energy of the middle 80% of its filled states, over all its element's atoms, and its marks are the means around their 10% and 90% points. Its count includes its share of the bonds, so a formally empty shell has one too.", "Energies are from the Fermi level, and states are counted down to −12 eV, or −17 for Zr 4d, Ge 4s and Ge 4p. A shell may have gaps between its marks, so its centre is a mean and needn't be a level. Weight in a distant band can pull a mark far out, and the centre too.", "Densities of states are of both spins, and are converged to about 5%, except beside narrow peaks and in dips. Those at the Fermi level are averaged over about 0.1 eV, so beside a steep edge they take in its tail.", "The rest of the states lies in shells that aren't named, such as most elements' outer s, or in no orbital, as between the atoms. Most metals' empty p shells aren't projected on, so their neighbours' counts and shares take in part of that weight.", "The remaining notes are on the crystal's structure and ground state.", "r²SCAN puts the magnetic metals Cr, Fe and Co too low in energy beside many of their compounds, so one that has been made can seem unstable, most of all where that element is among its competing phases.", "r²SCAN can give a metal moments that are too large, or that the real one lacks, and can choose the wrong order."], "caution": "The crystal's structure or ground state is in some doubt; see the notes after the results.", "values": {"filled_shells": {"Zr 4d": {"electrons_per_atom": 3.2, "centre_eV": -2.41, "lower_mark_eV": -7.2, "upper_mark_eV": -0.5}, "Co 3d": {"electrons_per_atom": 8.0, "centre_eV": -1.96, "lower_mark_eV": -3.9, "upper_mark_eV": -0.6}, "Ge 4s": {"electrons_per_atom": 1.4, "centre_eV": -8.63, "lower_mark_eV": -11.4, "upper_mark_eV": -4.0}, "Ge 4p": {"electrons_per_atom": 2.7, "centre_eV": -3.35, "lower_mark_eV": -8.1, "upper_mark_eV": -1.0}}, "states_at_the_fermi_level_per_eV_per_atom": 0.43, "mean_states_per_eV_per_atom_in_ranges_from_the_fermi_level": {"−1.5 to 0 eV": 0.77, "−0.3 to 0 eV": 0.45, "0 to 0.3 eV": 0.42, "0 to 1.5 eV": 0.36}, "shares_at_the_fermi_level_percent": {"Co 3d": 37, "Ge 4p": 29, "Zr 4d": 27, "Ge 4s": 4, "the rest": 3}, "states_at_the_fermi_level_per_eV_per_atom_of_its_element": {"Zr 4d": 0.58, "Co 3d": 0.79, "Ge 4s": 0.025, "Ge 4p": 0.21}}, "structure": {"cell": {"a": 11.302, "b": 5.393, "c": 5.328}, "sites": [["Zr", "4d", 0.194, 0.0024, 0.25], ["Co", "4c", 0.3962, 0.25, 0], ["Ge", "4c", 0.0011, 0.25, 0], ["Ge", "4d", 0.2776, 0.5184, 0.25], ["Ge", "4d", 0.4421, 0.8964, 0.25]], "relaxed_in": "r²SCAN", "starting_structure": "a calculated one from the Alexandria database"}, "ground_state": {"method": "r²SCAN", "program": "our DFT code", "energy_above_hull_meV_per_atom": 24, "magnetic_order": "antiferromagnetic", "kind_of_order_is_decided_in_this_method": false}, "notes_on_the_results": {"notes": ["Within 1.5 eV of the Fermi level the density of states, per eV and atom and averaged over about 0.1 eV, is highest (1.19) at the lower end of that range. Within 1.5 eV of the Fermi level it is lowest (0.24) at +0.55 eV.", "The remaining notes are on the crystal's structure and ground state.", "The magnetic order is undecided, since the lowest states are too close to rank with confidence."]}, "run_times": {"this_property": ["Our DFT code, r²SCAN single point with density of states (20 atoms, 196 k-points, 936-point k-mesh for the density of states, spin-polarised): 11 min on 16 vCPUs (Intel Xeon)."]}}